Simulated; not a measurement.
{"formula": "YbCoO3", "space_group": "Pnma", "property": "effective masses", "method": {"name": "r²SCAN+U without spin–orbit coupling or phonons, as the bare bands' conductivity masses, averaged over each edge's carriers at 300 K", "program": "The DFT code and BoltzTraP2 26.3.1"}, "notes": ["A carrier's mass is the harmonic mean over directions.", "The distance to the next band is the least at one k-point, among the states within 0.1 eV of the edge.", "A density-of-states mass is that of one band with both spins which would hold as many carriers.", "Spin–orbit coupling on its heavy atoms can change the masses markedly.", "The moments are held in their order, which a real crystal may have lost at 300 K. Another order, even of nearly the same energy, can halve or double a heavy mass.", "Values are capped at 50 mₑ. A heavier mass is only rough, and the interpolation's noise can make it far too light.", "These masses can depend strongly on the U, and with the same U two codes differed by a quarter in one of our tests. Real carriers in such a crystal may hop as small polarons, which are left out.", "Coordinates of k are in the reciprocal axes of the conventional cell.", "The remaining notes are on the crystal's structure and ground state.", "r²SCAN binds trivalent Yb too weakly, by about 0.6 eV for each Yb atom beyond its usual error, and divalent YbCl₂ by 0.4, in our tests against measurement. It also puts Yb's filled 4f levels too high, which narrows the gap of a compound of divalent Yb or closes it.", "Beside the open 4f shell of trivalent Ce, Eu or Yb, the gap in r²SCAN+U usually opens at the 4f levels, and was 4 to 8 times too narrow in our tests on five oxides.", "r²SCAN+U can choose the wrong magnetic order, or give one to a crystal that really has none."], "caution": "Some of these results are doubtful; see the notes after them.", "values": {"electron_mass_mₑ": 25, "electron_masses_by_direction_mₑ": {"along b": 11, "along c": "over 50", "along a": "over 50"}, "electron_density_of_states_mass_mₑ": 20, "effective_density_of_conduction_states_at_300_K_per_cm3": 2.3e+21, "conduction_bottom_at": "near k = (0.29, 0, 0.42)", "distance_to_the_next_conduction_band_of_its_spin_eV": 0.0, "distance_to_the_conduction_bottom_of_the_other_spin_eV": 1.15, "hole_mass_mₑ": 4.2, "hole_masses_by_direction_mₑ": {"along b": 3.4, "along a": 4.2, "along c": 5.7}, "hole_density_of_states_mass_mₑ": 4.4, "effective_density_of_valence_states_at_300_K_per_cm3": 2.3e+20, "valence_top_at": "zone-boundary point k = (0.5, 0, 0.5)", "distance_to_the_next_valence_band_of_its_spin_eV": 0.0, "distance_to_the_valence_top_of_the_other_spin_eV": 0.2}, "structure": {"cell": {"a": 5.402, "b": 7.304, "c": 5.117}, "sites": [["Yb", "4c", 0.0706, 0.25, 0.4818], ["Co", "4a", 0, 0, 0], ["O", "4c", 0.4668, 0.25, 0.6052], ["O", "8d", 0.1977, 0.5526, 0.6916]], "relaxed_in": "r²SCAN+U (U = 2.3 eV on Co)", "starting_structure": "a measured one from the Crystallography Open Database"}, "ground_state": {"method": "r²SCAN+U", "program": "dft", "energy_above_hull_meV_per_atom": 26, "magnetic_order": "ferromagnetic", "kind_of_order_is_decided_in_this_method": false}, "notes_on_the_results": {"notes": ["The conduction band comes within 0.02 eV of its bottom at the zone-boundary point k = (0.5, 0, 0.5) too.", "Electrons, whose edge lies at a point near k = (0.29, 0, 0.42): 10.9 mₑ along b, 55 along c and 110 along a, with a harmonic mean of 25.2. Their band comes within 0.02 eV of that edge at the zone-boundary point k = (0.5, 0, 0.5), where the gap counts as direct. Their density-of-states mass, that of one band with both spins which would hold as many carriers as all their valleys do, is 20.5 mₑ. At the edge's own wavevector, the next band of its spin lies 0.01 eV higher. Among the states within 0.1 eV of the edge, that vertical distance falls to zero. The other spin's edge lies about 1.15 eV higher.", "Two bands of one spin meet at the valence top.", "HSE06 puts the conduction bottom at Γ, so the electrons' masses may differ from these.", "HSE06 puts the valence top in the other spin, so the holes' masses may differ from these.", "The gap of these bands, 0.63 eV, is well under HSE06's, 3.14, so their edges may be other states than the real ones, or have other shapes.", "The remaining notes are on the crystal's structure and ground state.", "The magnetic order is undecided, since no other order was obtained on this structure.", "A distortion to a lower symmetry shifts atoms by up to 0.02 Å, which is averaged out in the structure that is given."], "on_the_method": {"known_error": "We have no test on magnets or on bands as narrow as its electrons' and holes', whose masses depend strongly on the functional and the U, and whose real carriers often hop as small polarons."}}, "run_times": {"this_property": ["r²SCAN+U single point with band energies, 8 runs (20 atoms, 200 k-points, spin-polarised): from 8.4 min (bands at 160 k-points) to 11 min (bands at 283 k-points) on 16 vCPUs (AMD EPYC), summing to 76 min.", "BoltzTraP2, band interpolation and Boltzmann transport (20 atoms, 20 bands, 469 irreducible k-points): 12 s on 4 vCPUs (Intel Xeon).", "Together these used 20 vCPU-hours."]}}